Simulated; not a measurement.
{"formula": "In2Sn2O7", "space_group": "Fd-3m", "property": "band gap", "method": {"name": "HSE06, without phonons or spin–orbit coupling, but for the values that name the coupling", "program": "dft", "known_error": "In our tests on 31 oxides and halides of Zn, Cd, Ga, In, Ge, Sn or Sb, HSE06's gap was nearly always narrower than the measured one, by 0.55 eV on average."}, "notes": ["The change that spin–orbit coupling makes to the gap is from HSE06 made self-consistent with it."], "structure": {"origin_choice": 2, "cell": {"a": 10.235}, "sites": [["In", "16c", 0, 0, 0], ["Sn", "16d", 0.5, 0.5, 0.5], ["O", "8a", 0.125, 0.125, 0.125], ["O", "48f", 0.4087, 0.125, 0.125]], "relaxed_in": "r²SCAN", "starting_structure": "a calculated one from the Alexandria database"}, "values": {"band_gap_eV": 1.98, "gap_type": "direct", "valence_top_at": "Γ", "conduction_bottom_at": "Γ", "least_direct_gap_eV": 1.98, "band_gap_with_spin_orbit_eV": 1.96, "least_direct_gap_with_spin_orbit_eV": 1.96}, "ground_state": {"method": "r²SCAN", "program": "dft", "energy_above_hull_meV_per_atom": 100, "band_gap_eV": 1.08, "band_gap_with_spin_orbit_eV": 1.07, "magnetic_order": "none"}, "run_times": {"this_property": ["HSE06 single point, 2 runs (22 atoms): 16 s (16 k-points) and 26 s (4×4×4 k-mesh) on 16 vCPUs (AMD EPYC).", "HSE06+SOC single point (22 atoms, 16 k-points): 73 s on 16 vCPUs (AMD EPYC).", "Together these used 31 vCPU-minutes."]}}